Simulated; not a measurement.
{"formula": "Sr3Mg2Ga9", "space_group": "Immm", "property": "electric field gradients and quadrupole couplings", "method": {"name": "r²SCAN", "program": "dft", "known_error": "In our tests on 74 crystals, 83 quadrupole couplings of various elements lay typically 10% from the measured ones, and within 25% four times in five, though small ones can be far off."}, "notes": ["The gradients are for atoms at rest. Vzz is the tensor's principal value of largest size. A coupling is the size of eQVzz/h, for the isotope's tabulated quadrupole moment Q (Stone, IAEA, INDC(NDS)-0833, 2021). A site's number counts its element's sites in the structure's order."], "caution": "Some of these results are doubtful; see the notes after them.", "structure": {"cell": {"a": 4.457, "b": 9.877, "c": 13.726}, "sites": [["Sr", "2a", 0, 0, 0], ["Sr", "4i", 0, 0, 0.3026], ["Mg", "4h", 0, 0.1934, 0.5], ["Ga", "2d", 0.5, 0, 0.5], ["Ga", "8l", 0, 0.2742, 0.1484], ["Ga", "8l", 0, 0.3661, 0.3364]], "relaxed_in": "r²SCAN", "starting_structure": "a calculated one from the Alexandria database"}, "values": {"sites": {"Sr1": {"Vzz_1e21_V_per_m2": 1.37, "asymmetry": 0.77, "isotope": "87Sr", "quadrupole_coupling_size_MHz": 10.1, "highest_NQR_line_MHz": 1.6}, "Sr2": {"Vzz_1e21_V_per_m2": -2.91, "asymmetry": 0.23, "isotope": "87Sr", "quadrupole_coupling_size_MHz": 21.5, "highest_NQR_line_MHz": 3.56}, "Mg": {"Vzz_1e21_V_per_m2": 0.17, "asymmetry": 0.3, "isotope": "25Mg", "quadrupole_coupling_size_MHz": 0.81, "highest_NQR_line_MHz": 0.239}, "Ga1": {"Vzz_1e21_V_per_m2": -5.27, "asymmetry": 0.22, "Vzz_axis": "along a", "isotope": "69Ga", "quadrupole_coupling_size_MHz": 21.8, "highest_NQR_line_MHz": 11.0}, "Ga2": {"Vzz_1e21_V_per_m2": 5.03, "asymmetry": 0.42, "Vzz_axis": "at 78° to its shortest bond (to Ga)", "isotope": "69Ga", "quadrupole_coupling_size_MHz": 20.8, "highest_NQR_line_MHz": 10.7}, "Ga3": {"Vzz_1e21_V_per_m2": -1.71, "asymmetry": 0.85, "Vzz_axis": "along a", "isotope": "69Ga", "quadrupole_coupling_size_MHz": 7.05, "highest_NQR_line_MHz": 3.93}}}, "ground_state": {"method": "r²SCAN", "program": "dft", "energy_above_hull_meV_per_atom": 48, "magnetic_order": "none"}, "notes_on_the_results": {"notes": ["By Löwdin's projections, Ga1's p orbital along the axis of Vzz holds 1.04 electrons, and the two across it 0.74 each on average; Ga2's p orbital along the axis of Vzz holds 0.68 electrons, and the two across it 0.77 each on average; Ga3's p orbital along the axis of Vzz holds 0.76 electrons, and the two across it 0.77 each on average. These counts move charge from anions to cations, so they compare only between sites with like neighbours, and to about 0.03 electron. In our tests such counts followed large changes of a gradient, but not always those of about 10%.", "At Sr1, Sr2 and Mg, a coarser mesh of k-points may change the gradient by up to a quarter, or by 0.04 × 10²¹ V/m² where it is small.", "Where the asymmetry is near 1, Vzz's sign and axis say little."]}, "run_times": {"this_property": ["r²SCAN single point with electric field gradients, 2 runs (14 atoms): 7 s (288 k-points) and 21 s (675 k-points) on 16 vCPUs (AMD EPYC).", "r²SCAN single point (14 atoms, 288 k-points): 19 s on 16 vCPUs (AMD EPYC).", "Together these used 13 vCPU-minutes."]}}